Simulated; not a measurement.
{"material": "amorphous SiO₂/largely crystalline HfO₂ with an oxide layer of 75% Al and 25% Zr", "family": "dipole layers between amorphous silica and largely crystalline hafnia", "design": {"dopant": "Al", "codopant": "Zr", "share": 25}, "added_cations_1e14_per_cm2": {"Al": 5.44, "Zr": 1.81}, "method": "Learned potentials made this structure. NEP89 quenched the two films, and PET-MAD relaxed them, and then, with every mass set to 25 u, melted the middle of the stack at 5000 K, held it at 3200 K for 4.5 ps, cooled it to 1400 K in 9 ps and then to 100 K, and relaxed it. r²SCAN at 500 eV (PAW, Γ point, dipole correction) then relaxed it for up to 12 steps, towards 0.12 eV/Å. Atoms tagged 0 stayed where the potentials put them, and those tagged 2 moved as one body. The undoped stacks' and crystalline oxides' values were calculated beforehand in the DFT code, with the same PAW files. A threshold shift is the vacuum step of a blank, which is the same stack with a layer of HfO₂, less this stack's.", "check_against_measurements": "This method missed its check: for six elements, differences between mean shifts were 0.32 V off, where 0.25 was allowed and predicting no change gives 0.44. That supports a large change's direction, and not its size. The other quantities are unchecked. Measured with Al alone, in other stacks: +40 mV for each 10¹⁴/cm² (Suarez-Segovia et al., IEEE Electron Device Letters), and +0.12 V for 0.56 nm of its oxide (Zheng et al., IEEE Transactions on Electron Devices, 2022). No measured shift was compared for Zr.", "limits": "There is no silicon channel, gate metal or fixed charge, and the layer was put at the interface by hand. The potentials have no explicit long-range electrostatics. PET-MAD's energies favour large dipoles more than r²SCAN's do, so it probably exaggerates differences between layers. The slab's free faces can set its gap. The melt's height is fixed by an assumed volume for each oxide, which the added thickness mostly repeats.", "note": "This is one small glass. Its step scatters from glass to glass by 0.6 to 1.2 V, depending on the layer, so only the mean of many is a prediction. A state's shares are as the DFT code divides it among the atoms, and another division would give other shares.", "zero_of_the_shifts": "The blank only adds HfO₂ to HfO₂, which should shift nothing, yet its vacuum step lies 0.26 ± 0.05 V from that of the stack with no layer, for an unknown cause. So the zero of these shifts is unsure by about that much, and those from the blank were mostly more negative than the measured ones.", "threshold_shift_of_all_cells_V": {"mean": 0.137, "standard_error": 0.077, "cells": 126, "mean_from_the_stack_with_no_layer": 0.397}, "r2SCAN": {"vacuum_step_hafnia_less_silica_eV": 0.284, "slab_gap_eV": 3.38, "highest_filled_state_shares": {"Si": 0.0, "O": 0.95, "Hf": 0.04, "Al": 0.0, "Zr": 0.01}, "lowest_empty_state_shares": {"Si": 0.02, "O": 0.28, "Hf": 0.0, "Al": 0.01, "Zr": 0.69}, "threshold_shift_V": -2.116, "largest_force_left_eV_per_angstrom": 0.081, "dopants": {"Al": {"effective_coordination_number": 3.82, "oxygen_bond_angstrom": 1.769, "share_of_its_oxygens_on_Si": 0.43, "share_of_its_oxygens_on_Hf": 0.43}, "Zr": {"effective_coordination_number": 4.54, "oxygen_bond_angstrom": 2.05, "share_of_its_oxygens_on_Si": 0.4, "share_of_its_oxygens_on_Hf": 0.5}}, "Si_O_Si_bridges": 42, "oxygens_on_one_Si": 12, "O_O_bonds": 0}, "structure_from_the_learned_potentials": {"cell_angstrom": [10.5, 10.5, 29.0], "elements": "Si O O O O Si O Si O O O O O O O O Si O O O O Si Si O Si Si Si Si O O O O O O O O O Si O O O Si Si O O O Si O Si Si Si Si O O Si O O O O O O O Si Si O O Si Si O Si O O Hf O O O Hf O O Hf O Hf Hf Hf O O O Hf Hf Hf O O O O O O O O O O O Hf O Hf Hf O O O Hf Hf O Hf O Hf O O O O O Hf Hf O O O O O Hf O O O O Hf Hf O Hf O O O O O O O Hf Hf Al Al O O O O Al O O Al Al O O Al O O Zr Zr O O O", "tags": "111110011001101000000000011101110111111111001001100110110110101100000001212111111121211212121212122122221121111111212222212221112212211122221222111111111111111111111", "positions_angstrom": [[0.536, 0.237, 11.758], [5.906, 3.295, 11.17], [7.776, 10.085, 12.924], [1.582, 0.617, 12.893], [4.186, 10.204, 10.695], [8.188, 0.898, 6.949], [1.486, 5.811, 5.3], [2.44, 0.014, 14.133], [2.873, 6.624, 14.668], [5.612, 6.841, 7.297], [10.018, 4.666, 8.559], [0.401, 3.75, 11.136], [3.243, 1.254, 14.673], [2.063, 1.444, 7.92], [8.841, 9.435, 10.374], [3.98, 1.221, 5.972], [5.26, 0.381, 6.542], [0.76, 6.857, 7.616], [5.217, 0.581, 8.143], [10.128, 4.132, 6.053], [8.543, 2.496, 7.276], [6.962, 6.324, 8.095], [1.515, 7.2, 6.209], [6.756, 0.891, 6.137], [4.861, 9.972, 9.251], [0.762, 5.325, 11.311], [9.87, 2.638, 10.53], [7.86, 2.802, 14.906], [9.312, 0.175, 5.975], [0.287, 6.007, 14.581], [7.378, 5.212, 11.864], [1.811, 5.886, 12.379], [3.102, 7.544, 6.423], [10.29, 9.405, 12.365], [5.446, 1.105, 12.608], [9.909, 1.42, 11.628], [6.302, 9.405, 9.943], [9.341, 5.524, 15.073], [1.271, 0.014, 10.305], [10.406, 1.876, 9.186], [6.65, 5.324, 9.403], [5.71, 2.71, 12.703], [1.259, 4.335, 6.014], [4.125, 8.691, 8.558], [1.408, 5.821, 9.915], [7.865, 5.227, 7.23], [2.407, 1.551, 6.29], [6.85, 2.837, 16.167], [8.421, 6.293, 12.346], [0.943, 5.465, 8.437], [9.067, 4.085, 7.308], [7.762, 9.176, 9.227], [7.15, 2.797, 13.475], [0.387, 9.993, 7.839], [8.738, 9.203, 11.969], [6.699, 7.637, 16.368], [1.448, 0.438, 5.594], [8.895, 1.509, 15.163], [3.516, 9.418, 13.422], [7.754, 7.709, 8.528], [8.384, 3.3, 10.295], [8.077, 10.421, 8.294], [7.079, 4.26, 10.59], [1.788, 5.622, 13.991], [0.643, 8.482, 5.657], [5.111, 9.277, 6.218], [0.287, 9.986, 6.216], [4.492, 8.036, 7.101], [2.027, 2.975, 5.556], [0.948, 0.635, 8.84], [1.867, 4.512, 7.517], [1.828, 4.029, 14.064], [8.46, 9.727, 22.161], [7.958, 7.776, 11.994], [4.58, 9.72, 23.648], [3.287, 3.454, 16.096], [9.989, 0.811, 19.566], [5.884, 6.25, 19.818], [4.104, 8.997, 16.117], [2.152, 6.263, 18.252], [5.862, 5.392, 15.086], [4.543, 7.872, 19.671], [0.626, 0.966, 23.258], [2.112, 9.581, 17.289], [7.345, 0.978, 21.878], [8.613, 6.332, 19.866], [4.543, 3.395, 13.527], [5.877, 0.973, 23.272], [7.267, 6.672, 18.355], [3.218, 6.211, 22.167], [3.928, 9.773, 20.125], [1.771, 9.713, 23.686], [6.1, 2.71, 19.991], [4.58, 6.215, 23.649], [3.31, 6.145, 20.042], [1.772, 6.211, 23.686], [6.146, 8.422, 18.647], [7.025, 6.227, 23.7], [1.775, 2.712, 23.685], [0.625, 6.232, 19.565], [4.63, 4.471, 21.684], [0.628, 7.964, 23.263], [4.626, 0.968, 21.686], [0.627, 4.464, 23.262], [2.435, 2.633, 17.841], [0.998, 1.661, 16.782], [4.583, 2.723, 23.641], [9.258, 3.523, 17.641], [7.319, 2.515, 18.359], [10.027, 8.018, 19.544], [9.007, 3.972, 14.898], [4.64, 1.164, 19.52], [4.065, 5.41, 17.787], [10.25, 4.164, 19.337], [9.873, 0.978, 21.674], [3.368, 2.804, 20.004], [9.877, 7.972, 21.679], [4.63, 7.963, 21.689], [9.83, 9.727, 23.632], [5.877, 4.473, 23.274], [8.463, 6.227, 22.167], [3.153, 0.668, 18.041], [7.348, 7.975, 21.881], [7.026, 2.725, 23.694], [7.023, 9.725, 23.691], [8.875, 9.696, 20.146], [4.93, 4.424, 19.554], [4.662, 2.848, 18.019], [2.099, 0.964, 21.87], [9.831, 6.222, 23.64], [8.731, 2.7, 19.985], [8.461, 2.728, 22.163], [3.216, 9.714, 22.169], [0.7, 9.778, 18.902], [5.893, 9.508, 16.877], [0.83, 7.727, 17.247], [9.875, 4.475, 21.678], [2.104, 7.962, 21.877], [7.348, 4.48, 21.883], [2.1, 4.463, 21.872], [0.784, 2.442, 19.427], [9.833, 2.723, 23.634], [5.879, 7.971, 23.276], [3.216, 2.715, 22.164], [3.109, 2.948, 14.429], [6.569, 6.916, 14.783], [6.682, 10.358, 15.356], [9.862, 6.05, 11.731], [3.096, 8.1, 18.269], [8.78, 8.149, 18.026], [9.689, 7.912, 16.528], [6.632, 4.601, 18.086], [8.877, 1.052, 17.897], [9.823, 2.03, 16.736], [3.88, 8.062, 14.603], [8.254, 6.322, 14.011], [5.508, 7.939, 13.768], [8.272, 10.296, 14.714], [9.029, 6.211, 16.468], [6.15, 0.662, 18.217], [5.308, 9.763, 12.345], [5.121, 4.222, 16.443], [1.364, 4.415, 17.951], [1.7, 9.688, 15.298], [9.263, 9.024, 15.292]]}, "structure_after_r2SCAN": {"cell_angstrom": [10.5, 10.5, 29.0], "elements": "Si O O O O Si O Si O O O O O O O O Si O O O O Si Si O Si Si Si Si O O O O O O O O O Si O O O Si Si O O O Si O Si Si Si Si O O Si O O O O O O O Si Si O O Si Si O Si O O Hf O O O Hf O O Hf O Hf Hf Hf O O O Hf Hf Hf O O O O O O O O O O O Hf O Hf Hf O O O Hf Hf O Hf O Hf O O O O O Hf Hf O O O O O Hf O O O O Hf Hf O Hf O O O O O O O Hf Hf Al Al O O O O Al O O Al Al O O Al O O Zr Zr O O O", "tags": "111110011001101000000000011101110111111111001001100110110110101100000001212111111121211212121212122122221121111111212222212221112212211122221222111111111111111111111", "positions_angstrom": [[0.655, 0.231, 11.744], [6.043, 3.325, 11.201], [7.972, 10.11, 12.924], [1.694, 0.611, 12.87], [4.241, 10.271, 10.693], [8.188, 0.898, 6.949], [1.486, 5.811, 5.3], [2.63, 0.105, 14.09], [3.117, 6.767, 14.574], [5.612, 6.841, 7.297], [10.018, 4.666, 8.559], [0.523, 3.752, 11.144], [3.432, 1.376, 14.532], [2.063, 1.444, 7.92], [8.889, 9.487, 10.334], [3.98, 1.221, 5.972], [5.26, 0.381, 6.542], [0.76, 6.857, 7.616], [5.217, 0.581, 8.143], [10.128, 4.132, 6.053], [8.543, 2.496, 7.276], [6.962, 6.324, 8.095], [1.515, 7.2, 6.209], [6.756, 0.891, 6.137], [4.861, 9.972, 9.251], [0.893, 5.332, 11.314], [9.961, 2.65, 10.566], [8.199, 2.901, 14.84], [9.312, 0.175, 5.975], [0.538, 6.155, 14.524], [7.506, 5.264, 11.882], [1.983, 5.927, 12.316], [3.102, 7.544, 6.423], [10.434, 9.359, 12.268], [5.645, 1.146, 12.604], [10.023, 1.418, 11.643], [6.316, 9.388, 9.928], [9.59, 5.678, 15.019], [1.354, 0.024, 10.274], [10.425, 1.882, 9.194], [6.71, 5.342, 9.423], [5.965, 2.736, 12.743], [1.259, 4.335, 6.014], [4.125, 8.691, 8.558], [1.476, 5.81, 9.885], [7.865, 5.227, 7.23], [2.407, 1.551, 6.29], [7.21, 2.977, 16.108], [8.564, 6.349, 12.323], [0.943, 5.465, 8.437], [9.067, 4.085, 7.308], [7.783, 9.176, 9.229], [7.456, 2.791, 13.419], [0.387, 9.993, 7.839], [8.866, 9.22, 11.926], [7.032, 7.855, 16.302], [1.448, 0.438, 5.594], [9.263, 1.642, 15.109], [3.705, 9.509, 13.384], [7.754, 7.709, 8.528], [8.493, 3.344, 10.329], [8.077, 10.421, 8.294], [7.188, 4.305, 10.62], [2.029, 5.75, 13.944], [0.643, 8.482, 5.657], [5.111, 9.277, 6.218], [0.287, 9.986, 6.216], [4.492, 8.036, 7.101], [2.027, 2.975, 5.556], [0.948, 0.635, 8.84], [1.867, 4.512, 7.517], [2.118, 4.165, 14.074], [8.859, 9.876, 22.12], [8.07, 7.8, 11.891], [4.979, 9.87, 23.606], [3.619, 3.542, 16.097], [10.354, 0.953, 19.53], [6.256, 6.397, 19.759], [4.412, 9.15, 16.068], [2.518, 6.396, 18.232], [6.146, 5.578, 15.066], [4.91, 8.019, 19.634], [1.025, 1.115, 23.217], [2.458, 9.734, 17.286], [7.744, 1.128, 21.837], [8.97, 6.506, 19.805], [4.887, 3.486, 13.632], [6.276, 1.122, 23.23], [7.626, 6.824, 18.3], [3.616, 6.36, 22.126], [4.322, 9.921, 20.075], [2.17, 9.862, 23.644], [6.501, 2.874, 19.949], [4.979, 6.364, 23.608], [3.687, 6.287, 19.994], [2.171, 6.36, 23.644], [6.487, 8.57, 18.585], [7.424, 6.376, 23.658], [2.174, 2.861, 23.644], [0.987, 6.361, 19.524], [5.029, 4.62, 21.642], [1.027, 8.113, 23.221], [5.025, 1.118, 21.645], [1.026, 4.613, 23.22], [2.81, 2.744, 17.855], [1.376, 1.733, 16.792], [4.982, 2.872, 23.599], [9.666, 3.652, 17.552], [7.69, 2.672, 18.305], [10.381, 8.157, 19.496], [9.263, 4.14, 14.746], [5.047, 1.307, 19.495], [4.425, 5.543, 17.729], [10.637, 4.295, 19.287], [10.272, 1.127, 21.633], [3.76, 2.95, 19.953], [10.276, 8.121, 21.637], [5.029, 8.112, 21.648], [10.229, 9.876, 23.591], [6.276, 4.622, 23.232], [8.862, 6.376, 22.126], [3.572, 0.79, 17.997], [7.747, 8.124, 21.84], [7.425, 2.874, 23.652], [7.422, 9.874, 23.649], [9.259, 9.84, 20.098], [5.315, 4.574, 19.516], [5.069, 2.98, 17.984], [2.498, 1.113, 21.829], [10.23, 6.371, 23.599], [9.124, 2.851, 19.924], [8.86, 2.877, 22.121], [3.615, 9.864, 22.127], [1.078, 9.926, 18.882], [6.202, 9.687, 16.855], [1.162, 7.857, 17.215], [10.274, 4.624, 21.636], [2.502, 8.111, 21.836], [7.746, 4.629, 21.842], [2.498, 4.612, 21.831], [1.174, 2.572, 19.396], [10.232, 2.872, 23.593], [6.278, 8.12, 23.235], [3.614, 2.864, 22.122], [3.388, 3.077, 14.447], [6.826, 7.102, 14.76], [7.016, 10.565, 15.367], [9.997, 6.065, 11.709], [3.445, 8.242, 18.239], [9.13, 8.308, 17.973], [10.028, 8.054, 16.48], [7.008, 4.75, 18.014], [9.239, 1.186, 17.853], [10.206, 2.131, 16.704], [4.115, 8.204, 14.592], [8.49, 6.488, 13.974], [5.735, 8.09, 13.731], [8.577, 10.419, 14.687], [9.308, 6.356, 16.424], [6.543, 0.812, 18.198], [5.467, 9.81, 12.303], [5.464, 4.338, 16.402], [1.755, 4.54, 17.93], [1.969, 9.779, 15.293], [9.58, 9.15, 15.234]]}, "run_times": ["melt and quench of 2 cells with the learned potential PET-MAD, 64 runs (165 atoms): 2,112 to 6,407 s each on 4 vCPUs (AMD EPYC, Intel Xeon).", "r²SCAN relaxation, 128 runs (165 atoms): 99 to 1,020 s each on 16 vCPUs (AMD EPYC, Intel Xeon).", "HSE06 single point, 3 runs (165 atoms): 383 to 416 s each on 16 vCPUs (AMD EPYC)."]}